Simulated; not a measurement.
{"formula": "Cs2KBi2Cl9", "space_group": "P321", "property": "Bader charges", "method": {"name": "r²SCAN+rVV10, with Bader's analysis of the density", "program": "our DFT code", "known_error": "In our tests on over 100 crystals, our DFT code's and VASP's mean charges of an element differed by 0.01 e in the median, and by about 0.3 e at most, in perchlorates, where our DFT code's match a calculation with all the electrons."}, "notes": ["Sites are numbered by element in the order of the structure's list, and are given only where an element's atoms differ by 0.05 e or more.", "A Bader charge is not an oxidation state: in a salt it's usually smaller, and in an alloy it also counts how the atoms share the space.", "Our own script averages the atoms' charges, and gives any maximum of the density on a bond between two like atoms of a non-metal or metalloid to those atoms.", "The values leave out spin–orbit coupling.", "The remaining notes are on the crystal's structure and ground state.", "Without spin–orbit coupling, the gap in r²SCAN+rVV10 of a compound of Pb, Bi or Po can be far wider than the real one, as it is in PbTe and Bi₂Te₃.", "With spin–orbit coupling a gap in r²SCAN+rVV10 is usually too narrow, so it needn't be nearer the real one than the gap without."], "values": {"mean_charges_e": {"Cs": 0.88, "K": 0.9, "Bi": 1.71, "Cl": -0.68}, "charges_of_unlike_sites_e": {"Cl1": -0.73, "Cl2": -0.65}, "mean_basin_volumes_Å3": {"Cs": 38.9, "K": 25.1, "Bi": 20.2, "Cl": 34.7}}, "structure": {"cell": {"a": 7.504, "c": 9.363}, "sites": [["Cs", "2d", "1/3", "2/3", 0.3421], ["K", "1a", 0, 0, 0], ["Bi", "2d", "1/3", "2/3", 0.8132], ["Cl", "3e", 0.423, 0, 0], ["Cl", "6g", 0.1456, 0.8123, 0.6642]], "relaxed_in": "r²SCAN+rVV10", "starting_structure": "a calculated one, made by putting other elements into a structure from the Materials Project or the Crystallography Open Database and relaxing it with the learned potential PET-OMat"}, "ground_state": {"method": "r²SCAN+rVV10", "program": "our DFT code", "energy_above_hull_meV_per_atom": 28, "magnetic_order": "none"}, "run_times": {"this_property": ["Our DFT code, r²SCAN+rVV10 single point with Bader charges (14 atoms, 100 k-points): 45 s on 4 vCPUs (Intel Xeon)."]}}